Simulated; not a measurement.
{"formula": "Li4TlF7", "space_group": "F-43m", "property": "lattice thermal conductivity", "of": {"temperature_K": 600}, "method": {"name": "the phonons' Boltzmann equation with three-phonon, four-phonon and isotope scattering, and wave-like tunnelling between branches, on forces from r²SCAN", "program": "The DFT code, phono3py 4.13 and FourPhonon 1.3, with our own scripts for the force constants", "known_error": "In our tests near 300 K, some in PBEsol, crystals that were too anharmonic for this method or had imaginary modes came out at 0.3 to 4 times the measured value."}, "notes": ["The crystal is taken as perfectly ordered, and any mixing of its elements on one kind of site, as in a solid solution, would usually lower the conductivity, and greatly if their masses differ widely.", "An element's sites are numbered in the order in which the structure lists them.", "Wavevectors q are in the reciprocal axes of the conventional cell.", "The vibrations are calculated without spin–orbit coupling, which can shift them with such heavy atoms.", "The remaining notes are on the crystal's structure and ground state.", "The gap of a halide in r²SCAN is typically 25 to 35% too narrow, by our tests."], "caution": "Some of these results are doubtful; see the notes after them.", "values": {"conductivity_W_per_m_K": null}, "structure": {"cell": {"a": 8.606}, "sites": [["Li", "16e", 0.3738, 0.3738, 0.3738], ["Tl", "4a", 0, 0, 0], ["F", "4c", 0.25, 0.25, 0.25], ["F", "24f", 0.2528, 0, 0]], "relaxed_in": "r²SCAN", "starting_structure": "a calculated one, made by putting other elements into a structure from the Materials Project or the Crystallography Open Database and relaxing it with the learned potential PET-OMat"}, "ground_state": {"method": "r²SCAN", "program": "dft", "energy_above_hull_meV_per_atom": 34, "magnetic_order": "none"}, "notes_on_the_results": {"notes": ["The conductivity isn't settled, since in displacements as large as thermal motion's at 600 K the cubic forces are 40.8% of the harmonic ones, and we trust force constants of the lattice at rest only up to 30%. Its phonons' widths are on average 7.4% of their frequencies. The fitted force constants give no imaginary phonon.", "The solution itself came to 2.45 W/(m K), as a mean over directions. That and the figures below may be far off, and count as no values. In our tests, crystals that were too anharmonic mostly came out at 0.4 to 0.9 times their measured conductivities, but CuI at 4 times. The force constants were fitted to the forces in 62 randomly displaced supercells, with Born charges found by perturbation theory with r²SCAN.", "The heat capacity is 2.94 MJ/(m³ K). In displacements as large as classical thermal motion's, the cubic forces are 41% of the harmonic ones. The strongest bonds set that figure, which says little of a loosely held atom. Over all the modes, most of which carry little heat, the phonons' widths are on average 7.4% of their frequencies, and would be 3.4% without four-phonon scattering. Four-phonon collisions make 25% of the scattering of those that carry the heat.", "Half of the heat is carried by phonons below 53 cm⁻¹, and nine tenths below 262, in a spectrum that reaches 616. Half is carried by free paths of over 6.9 nm, in modes that hold 2.3% of the heat capacity. Half is carried by phonons that are faster than 1.9 km/s, and half by those that live longer than 4.2 ps. These medians follow whichever modes still carry the heat, so more scattering can raise them.", "By frequency, in steps of 50 cm⁻¹ from zero, the shares of the heat are 45, 22, 7, 11, 5, 5 and 2%, with 4% above 350. By branch, counted from the lowest at each wavevector, the first 6 carry 18, 26, 21, 1, 2 and 2%, and the other 30 together 31%.", "These are the 8 modes with the largest shares of the heat on this mesh of 729 wavevectors, each with its number of equivalent wavevectors, its frequency, speed and lifetime, and their joint share: branch 3 at q = (1/9, 1/9, 1/9), ×8, 34 cm⁻¹, 4.3 km/s, 13 ps, 6.8%; branch 3 at q = (2/9, 0, 0), ×6, 35 cm⁻¹, 3.9 km/s, 12 ps, 3.4%; branch 2 at q = (1/9, 1/9, 1/9), ×8, 13 cm⁻¹, 1.7 km/s, 36 ps, 3.0%; branch 1 at q = (1/9, 1/9, 1/9), ×8, 13 cm⁻¹, 1.7 km/s, 36 ps, 3.0%; branch 3 at q = (1/3, 1/9, 1/9), ×24, 57 cm⁻¹, 3.2 km/s, 4.7 ps, 3.0%; branch 2 at q = (1/3, 1/9, 1/9), ×24, 28 cm⁻¹, 2.0 km/s, 11 ps, 2.7%; branch 2 at q = (2/9, 0, 0), ×6, 18 cm⁻¹, 2.0 km/s, 30 ps, 2.4%; branch 1 at q = (2/9, 0, 0), ×6, 18 cm⁻¹, 2.0 km/s, 30 ps, 2.4%. The modes nearest Γ also stand for the longer waves that the mesh misses, so their shares, and those of the lowest frequencies, depend on the mesh. The four-phonon rates are sampled at random, so the lifetime and share of a mode that is scattered mostly that way can be far off.", "It would be 31% higher without four-phonon scattering, the same with one isotope of each element, and 1% lower by relaxation times, which treat every collision as resisting the flow. Tunnelling between modes gives 25% of it, or 0.61 W/(m K), which is left out of the shares of the heat above. Our own correction for the longest sound waves, which phono3py's mesh samples poorly, gives 8% of the conductivity. In grains of 100 nm, whose walls scatter every phonon, it is 2.18 W/(m K), or 89% as much. That includes 0.61 W/(m K) of tunnelling, which was calculated again with the walls' scattering added to the modes' widths. Of the heat in those grains, tunnelling aside, half is carried below 59 cm⁻¹ and nine tenths below 278, and the lowest three branches carry 60%. Tunnelling isn't calculated again for the mean values without four-phonon scattering and with one isotope of each element, but is held at 0.61 W/(m K).", "By the fitted force constants, the lowest optical mode at Γ is 73 cm⁻¹, with 95% of its kinetic energy on F (95% on F2); and the lowest mode of the waves that double the cell, at L, is 40 cm⁻¹, moving the atoms mostly across the wavevector, with 68% of its kinetic energy on Tl and 27% on F (26% on F2). A mode can be low because its atoms are heavy, so these shares needn't show which atom is held most loosely.", "At 600 K its phonons are strongly damped. Heat then also shifts their frequencies, which is left out, and can change the value by a third or more.", "A separate calculation of its harmonic spectrum, by frozen waves, found no imaginary mode at its own wavevectors."]}, "run_times": {"this_property": ["Drawing of randomly displaced supercells: 2 s on 4 vCPUs (AMD EPYC).", "r²SCAN single point, 54 runs: from 6 s (36 atoms, 4 k-points) to 20 s (48 atoms, 2×2×2 k-mesh) on 4 vCPUs (Intel Xeon), summing to 11 min.", "r²SCAN single point, 12 runs (60 atoms): from 9 s to 18 s (both of those: 2×2×2 k-mesh) on 16 vCPUs (Intel Xeon), summing to 2.4 min.", "r²SCAN DFPT permittivity and Born charges with their ground state (12 atoms, 4×4×4 k-mesh, further k-points of its own for the field's response): 20 s on 4 vCPUs (Intel Xeon).", "phono3py and FourPhonon, phonon Boltzmann transport with three-phonon scattering and randomly sampled four-phonon processes, after a fit of force constants to given forces (12 atoms, 729 three-phonon q-points): 83 s on 16 vCPUs (Intel Xeon).", "Together these used 1.8 vCPU-hours."]}}